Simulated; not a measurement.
{"formula": "Cr2CoRh9", "space_group": "P4/mmm", "property": "Bader charges", "method": {"name": "r²SCAN, with Bader's analysis of the density", "program": "our DFT code", "known_error": "In our tests on over 100 crystals, our DFT code's and VASP's mean charges of an element differed by 0.01 e in the median, and by about 0.3 e at most, in perchlorates, where our DFT code's match a calculation with all the electrons."}, "notes": ["Sites are numbered by element in the order of the structure's list, and are given only where an element's atoms differ by 0.05 e or more.", "A Bader charge is not an oxidation state: in a salt it's usually smaller, and in an alloy it also counts how the atoms share the space.", "Our own script averages the atoms' charges, and gives any maximum of the density on a bond between two like atoms of a non-metal or metalloid to those atoms.", "Electrons between the atoms, as in an electride, count as an atom's unless the density has a maximum there.", "The remaining notes are on the crystal's structure and ground state.", "r²SCAN puts the magnetic metals Cr, Fe and Co too low in energy beside many of their compounds, so one that has been made can seem unstable, most of all where that element is among its competing phases.", "r²SCAN can give a metal moments that are too large, or that the real one lacks, and can choose the wrong order."], "structure": {"cell": {"a": 3.781, "c": 11.305}, "sites": [["Cr", "2g", 0, 0, 0.3322], ["Co", "1a", 0, 0, 0], ["Rh", "1c", 0.5, 0.5, 0], ["Rh", "2e", 0, 0.5, 0.5], ["Rh", "2h", 0.5, 0.5, 0.3328], ["Rh", "4i", 0, 0.5, 0.1641]], "relaxed_in": "r²SCAN", "starting_structure": "a calculated one from the Alexandria database"}, "values": {"mean_charges_e": {"Cr": 1.03, "Co": 0.49, "Rh": -0.28}, "charges_of_unlike_sites_e": {"Rh1": -0.18, "Rh2": -0.33, "Rh3": -0.34, "Rh4": -0.26}, "mean_basin_volumes_Å3": {"Cr": 9.6, "Co": 10.2, "Rh": 14.7}}, "ground_state": {"method": "r²SCAN", "program": "our DFT code", "energy_above_hull_meV_per_atom": 13, "magnetic_order": "ferrimagnetic"}, "run_times": {"this_property": ["Our DFT code, r²SCAN single point with Bader charges (12 atoms, 486 k-points, spin-polarised): 35 s on 16 vCPUs (AMD EPYC)."]}}